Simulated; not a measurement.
{"what": "The passage of one Si atom through graphene with a Stone–Wales defect.", "series": ["Non-metal atoms through graphene with a Stone–Wales defect (the atom changes)", "Si atoms through openings in graphene (the opening changes)", "Si atoms through sheets with a Stone–Wales defect (the sheet changes)"], "method": "Plane-wave PAW DFT in VASP 6.6.1, with Gaussian smearing of 0.05 eV, and a correction of the energy for the cell's dipole. Structures, and every value that names no other method, are from r²SCAN+rVV10 on a shifted 2×2 k-mesh, at its own lattice constant. Structures, paths and vibrations are on quicker settings (450 eV, coarser grids and softer datasets), and the values under energies are single points at 500 eV. At each minimum and top the next lower total moment was tried too. So was the next higher, if the free guest and the empty sheet have that much, if moments were opposed, or if the gap for turning a spin was under 1.2 eV. Where a low-lying state had two or more unpaired electrons on separate atoms, one start with those opposed was tried as well. The values of HSE06+D3(BJ), rev-vdW-DF2, RPBE+D3(0) are single points at those structures, from r²SCAN+rVV10's lowest spin state and any of another total within 0.4 eV, and not their own minima or saddles. D3 is added by the library dftd3, with no three-body term. Each value under energies includes the change that r²SCAN+rVV10 gave on a shifted 4×4 k-mesh. The periodic cell is neutral, with one guest, and the sheet free-standing, with no substrate or field. Spin is collinear, with no spin–orbit coupling. Energies are static, with no zero-point or thermal terms, except where they say so.", "search": "The learned potential PET-MAD-S 1.6 proposed the structures: it dropped the atom on up to ten spots of each face (or of one, where they're alike) and put it at 16 random places in the sheet, all within 2.5 Å of the defect's middle, and relaxed 14 ways through, of which 1 had its minima relaxed in DFT. The minima and tops given here were then relaxed in r²SCAN+rVV10, with every atom free and the cell fixed, by our own optimiser. A hop's images were roughly relaxed across it, each with a spring to its proposed place, and its saddle was then converged with no spring. A saddle's order was tested only in the guest's own vibrations. The atom was also dropped into the widest channel in r²SCAN+rVV10 itself, and straight over the potential's best landing if that lay within the sheet and no other drop had reached it. The path is the lowest over all those hops, which may be joined through copies by symmetry. Hops that looked far lower than the highest weren't climbed. No path was tried on which the atom stays behind in place of one of the sheet's, or carries one away, so a lower route may exist.", "lab_check": "This kind missed its only measured barrier: r²SCAN+rVV10 gives 4.2 eV for H through flat graphene, four times the 1.0 eV that one lab infers for it (Sun et al., arXiv:1912.09220), perhaps of another process. H's binding to graphene is within 3% of a value inferred from its lifetime on graphite, and Si's bond in graphene's vacancy within 4% of its imaged length. Six of seven observed sites or moments are right. The exception is H on h-BN, which is seen on B in a thin film, and here rests unbonded. Nothing is checked for the chalcogenides, or for a barrier at a defect.", "known_errors": "The search can miss a lower path or minimum. Two random cases that were searched again, harder and from another seed, gave the same within 1 meV, which is too few to say how often. The cell's size is still untested for atoms. The other functionals are at the main one's lattice constant, so part of their spread is strain. In graphene and h-BN, RPBE gains about 0.8 eV for each Å by which the sheet's bonds lengthen in all, which can be most of a low barrier, and rev-vdW-DF2 a third of that. ", "definitions": "A minimum counts if the guest has pulled none of the sheet's atoms from its place and lies within 3.3 Å of the defect's axis, or else only where no other was found. A landing is the lowest such one that an atom dropped from that side relaxed into, which can lie within the sheet, or any lower one on the paths at over 0.5 Å from the middle on that side, if the way from there has the same top. A barrier is the path's top over that landing, so it leaves out the energy to get away again afterwards. The binding energy is the free atom's and the empty sheet's, less that of the deepest minimum that counts, which needn't lie on the path. A height is over the sheet's middle plane, as that lies about the atom. ", "empty_sheet": {"cell": "C72", "lattice_constant_A": 2.456, "faces_are_alike": true, "widest_straight_channel_radius_to_the_nuclei_A": 1.5, "buckling_A": 1.26, "cell_moment_muB": 0, "about": "It was relaxed from the lowest form that an earlier search, in our DFT code, had found from starts near the plain cut. One whose atoms have hopped to other sites could be lower.", "largest_move_as_the_opening_relaxed_A": 0.67}, "free_atom_moment_muB": {"r²SCAN+rVV10": 2.0, "HSE06+D3(BJ)": 2.0, "rev-vdW-DF2": 2.0, "RPBE+D3(0)": 2.0}, "outcome": "In r²SCAN+rVV10 the top lies 0.2 eV over the free atom, so a landed atom leaves the sheet more easily than it passes, unless leaving has as high a barrier, which wasn't calculated.", "energies": {"barrier_from_above_eV": {"r²SCAN+rVV10": 2.28, "HSE06+D3(BJ)": 2.51, "rev-vdW-DF2": 2.36, "RPBE+D3(0)": 2.31}, "binding_energy_eV": {"r²SCAN+rVV10": 2.12, "HSE06+D3(BJ)": 2.18, "rev-vdW-DF2": 2.24, "RPBE+D3(0)": 1.89}, "top_over_the_free_atom_eV": {"r²SCAN+rVV10": 0.16, "HSE06+D3(BJ)": 0.33, "rev-vdW-DF2": 0.12, "RPBE+D3(0)": 0.42}, "deepest_minimum_over_an_adatom_on_the_perfect_sheet_eV": {"r²SCAN+rVV10": -1.55, "HSE06+D3(BJ)": -1.64, "rev-vdW-DF2": -1.56, "RPBE+D3(0)": -1.46}, "top_over_an_adatom_on_the_perfect_sheet_eV": {"r²SCAN+rVV10": 0.73, "HSE06+D3(BJ)": 0.87, "rev-vdW-DF2": 0.8, "RPBE+D3(0)": 0.85}}, "agreement": {"barrier_from_above": "The 4 functionals span 0.23 eV (10% of r²SCAN+rVV10's value), and agree on the sign.", "binding_energy": "The 4 functionals span 0.35 eV (17% of r²SCAN+rVV10's value), and agree on the sign.", "top_over_the_free_atom": "The 4 functionals span 0.30 eV (188% of r²SCAN+rVV10's value), and agree on the sign."}, "the_guest's_vibrations_per_cm": {"about": "Harmonic, and negative where imaginary. The sheet is held still, so the top's lowest, which is taken as the one along the path, can be real. Those under about 100, or 200 for H, are within the noise.", "at_the_landing_from_above": [155, 215, 441], "at_the_top": [271, 380, 395]}, "what_zero_point_energy_would_add_to_the_barrier_eV": 0.0, "rates": {"about": "Passages a second of an atom at the upper landing, by harmonic transition-state theory with no tunnelling: the prefactor times exp(−barrier/kT). The prefactor has only the guest's own vibrations and zero-point energy, with the sheet held still and soft or imaginary modes taken as at least 50 cm⁻¹, so it's rough, by a factor of ten or more. It leaves out getting away on the far side, and the atom's leaving, pairing or etching the sheet by easier ways.", "at_25_C": {"log10_of_the_prefactor_per_s": 12.5, "log10_of_the_rate_per_s": {"r²SCAN+rVV10": -26.1, "HSE06+D3(BJ)": -30.0, "rev-vdW-DF2": -27.4, "RPBE+D3(0)": -26.6}, "spread_in_decades": 3.9}, "at_400_C": {"log10_of_the_prefactor_per_s": 12.5, "log10_of_the_rate_per_s": {"r²SCAN+rVV10": -4.6, "HSE06+D3(BJ)": -6.3, "rev-vdW-DF2": -5.2, "RPBE+D3(0)": -4.8}, "spread_in_decades": 1.7}}, "landing_from_above": {"height_A": 1.85, "nearest_neighbours_A": {"C": [1.95, 1.96]}, "moment_in_the_guest's_paw_sphere_muB": 0.0, "guest_bader_charge_e": 1.17, "largest_move_of_a_sheet_atom_A": 0.38, "cell_moment_muB": 0}, "top_of_the_path": {"height_A": -1.49, "nearest_neighbours_A": {"C": [1.89, 1.93, 2.06]}, "moment_in_the_guest's_paw_sphere_muB": 0.0, "guest_bader_charge_e": 1.56, "largest_move_of_a_sheet_atom_A": 1.61, "sheet_bonds_opened": ["C–C from 1.47 to 2.61 Å", "C–C from 1.47 to 2.21 Å"], "cell_moment_muB": 0, "energy_of_deforming_the_sheet_alone_eV": 7.19}, "path": {"about": "From above to below, in r²SCAN+rVV10 on the quicker settings and the coarser mesh. Energies count from the landing from above, and the images' include the smearing's entropy. Images are only roughly relaxed, on springs, and can lie a few per cent over a saddle. Of two humps in a hop that mirror each other only one was climbed.", "steps": [{"minimum_eV": 0.0, "height_A": 1.85, "nearest_neighbours_A": {"C": [1.95, 1.96]}}, {"hop": "climbed", "top_eV": 0.22, "images_height_A": [1.85, 1.89, 1.91, 1.88, 1.71], "images_eV": [0.0, 0.08, 0.19, 0.22, 0.16], "images_cell_moment_muB": [0.0, 0.0, 0.0, 0.0, 0.0]}, {"minimum_eV": 0.16, "height_A": 1.71, "nearest_neighbours_A": {"C": [1.96, 1.99]}}, {"hop": "climbed", "top_eV": 2.15, "images_height_A": [1.71, 1.8, 1.86, 1.89, 1.94, 2.05, 2.1, 1.96, 1.77, 1.62, 1.26, 1.43, 1.33, 1.12, 0.94, 0.71, 0.47, 0.51, 0.33], "images_eV": [0.16, 0.23, 0.37, 0.52, 0.58, 0.78, 0.97, 0.87, 1.15, 1.9, 2.0, 2.22, 2.1, 2.01, 2.01, 2.02, 2.02, 2.15, 1.79], "images_cell_moment_muB": [0.0, 0.0, 0.0, 0.0, 0.0, 0.0, 0.0, 0.0, 0.0, 0.0, 0.0, 0.0, 0.0, 0.0, 0.0, 0.0, 0.0, 0.0, 2.0], "its_dips_relaxed": [{"minimum_eV": 0.86, "height_A": 1.95, "nearest_neighbours_A": {"C": [1.85, 1.88]}}, {"minimum_eV": 1.91, "height_A": 1.21, "nearest_neighbours_A": {"C": [1.8, 1.81, 2.03]}}]}, {"minimum_eV": 1.79, "height_A": 0.33, "nearest_neighbours_A": {"C": [1.83, 1.84, 2.03, 2.03, 2.05, 2.06]}}, {"hop": "climbed", "top_eV": 2.15, "images_height_A": [0.33, -0.26, -0.27, -0.62, -0.89], "images_eV": [1.79, 2.15, 1.95, 1.47, 1.22], "images_cell_moment_muB": [2.0, 2.0, 0.0, 0.0, 0.0]}, {"minimum_eV": 1.22, "height_A": -0.89, "nearest_neighbours_A": {"C": [1.8, 1.8, 1.85, 1.85]}}, {"hop": "climbed", "top_eV": 2.31, "images_height_A": [-0.89, -1.1, -1.49, -1.57, -1.9, -1.98, -1.78, -1.71, -1.71], "images_eV": [1.22, 1.61, 2.31, 1.54, 0.88, 0.77, 0.57, 0.34, 0.16], "images_cell_moment_muB": [0.0, 0.0, 0.0, 0.0, 0.0, 0.0, 0.0, 0.0, 0.0]}, {"minimum_eV": 0.16, "height_A": -1.71, "nearest_neighbours_A": {"C": [1.96, 1.99]}}, {"hop": "a copy of another by symmetry", "top_eV": 0.22, "images_height_A": [-1.71, -1.88, -1.91, -1.89, -1.85], "images_eV": [0.16, 0.22, 0.19, 0.08, 0.0], "images_cell_moment_muB": [0.0, 0.0, 0.0, 0.0, 0.0]}, {"minimum_eV": 0.0, "height_A": -1.85, "nearest_neighbours_A": {"C": [1.95, 1.96]}}], "crosses_this_far_from_the_axis_A": 0.5}, "structures": {"about": "Cartesian positions in Å, from r²SCAN+rVV10, of the guest and then of 24 of the sheet's atoms about its way.", "cell": [[14.737, 0.0, 0.0], [-7.368, 12.762, 0.0], [0.0, 0.0, 14.0]], "empty": ["C -0.31 -0.54 -0.23", "C 0.31 0.54 0.23", "C -1.69 2.41 0.22", "C -0.36 1.84 0.39", "C -1.77 3.87 0.26", "C 0.36 -1.84 -0.39", "C 1.69 -2.41 -0.22", "C 1.77 0.61 0.39", "C 2.93 -0.25 0.22", "C 0.72 2.67 0.63", "C 1.95 1.96 0.63", "C 0.66 4.05 0.57", "C 2.92 -1.69 0.00", "C 3.17 2.60 0.57", "C -4.24 -0.40 -0.26", "C -4.34 -1.82 -0.39", "C -3.17 -2.60 -0.57", "C -2.93 0.25 -0.22", "C -1.77 -0.61 -0.39", "C -4.18 2.41 0.00", "C -2.92 1.69 0.00", "C -0.66 -4.05 -0.57", "C -1.95 -1.96 -0.63", "C -0.72 -2.67 -0.63"], "landing_from_above": ["Si -0.54 -0.92 1.66", "C -0.29 -0.50 -0.24", "C 0.29 0.50 0.60", "C -1.69 2.42 0.35", "C -0.37 1.84 0.58", "C -1.77 3.87 0.32", "C 0.34 -1.82 -0.28", "C 1.70 -2.42 -0.13", "C 1.78 0.60 0.58", "C 2.94 -0.25 0.35", "C 0.72 2.68 0.68", "C 1.96 1.97 0.68", "C 0.67 4.05 0.53", "C 2.92 -1.69 0.10", "C 3.17 2.60 0.53", "C -4.23 -0.40 -0.22", "C -4.34 -1.82 -0.41", "C -3.17 -2.59 -0.64", "C -2.95 0.27 -0.13", "C -1.75 -0.61 -0.28", "C -4.18 2.42 0.07", "C -2.93 1.68 0.10", "C -0.66 -4.04 -0.64", "C -1.94 -1.97 -0.66", "C -0.73 -2.67 -0.66"], "top_of_the_path": ["Si -0.96 0.51 -2.04", "C 0.44 -0.75 -1.64", "C 0.79 0.12 -0.76", "C -1.80 2.48 -0.30", "C -0.50 1.90 -0.59", "C -1.83 3.89 -0.04", "C 0.55 -2.03 -0.97", "C 1.79 -2.52 -0.49", "C 1.90 0.52 -0.08", "C 3.05 -0.31 -0.06", "C 0.64 2.58 -0.13", "C 1.89 1.90 0.08", "C 0.61 3.96 0.15", "C 3.01 -1.74 -0.26", "C 3.10 2.55 0.31", "C -4.34 -0.36 -0.07", "C -4.33 -1.78 -0.01", "C -3.11 -2.50 -0.13", "C -3.13 0.31 -0.38", "C -2.02 -0.43 -0.81", "C -4.28 2.47 -0.07", "C -3.06 1.76 -0.31", "C -0.66 -3.95 -0.20", "C -1.93 -1.82 -0.57", "C -0.69 -2.61 -0.64"]}, "run_times": ["r²SCAN+rVV10 relaxations of the perfect sheet's unit in VASP, at eight lattice constants (2 atoms): 292 s on 8 vCPUs (AMD EPYC).", "r²SCAN+rVV10 relaxation in VASP, with any trials of other spin states, 12 runs (72 to 73 atoms): 642 to 7,563 s each on 16 vCPUs (AMD EPYC, Intel Xeon).", "a search for resting places and paths, by the learned potential PET-MAD-S 1.6 (73 atoms): 1,763 s on 8 vCPUs (AMD EPYC).", "r²SCAN+rVV10 relaxation of one image across its path, in VASP, 46 runs (73 atoms): 865 to 8,705 s each on 16 vCPUs (AMD EPYC, Intel Xeon).", "r²SCAN+rVV10 search for a saddle in VASP, with the guest's vibrations and any trials of other spin states there, 9 runs (73 atoms): 2,002 to 21,370 s each on 16 vCPUs (AMD EPYC, Intel Xeon).", "r²SCAN+rVV10 search for the lowest crossing of two spin states, in VASP, 3 runs (73 atoms): 13,801 to 19,439 s each on 16 vCPUs (AMD EPYC, Intel Xeon).", "r²SCAN+rVV10 search for a saddle in VASP, which didn't settle (73 atoms): 8,360 s on 16 vCPUs (AMD EPYC).", "single points in VASP, with any trials of other spin states, by r²SCAN+rVV10, rev-vdW-DF2, RPBE+D3(0), 3 runs (72 to 73 atoms): 1,383 to 5,365 s each on 16 vCPUs (AMD EPYC).", "single points in VASP, with any trials of other spin states, by r²SCAN+rVV10, HSE06+D3(BJ), 3 runs (72 to 73 atoms): 1,512 to 3,276 s each on 32 vCPUs (AMD EPYC, Intel Xeon).", "single points in VASP, with any trials of other spin states, by r²SCAN+rVV10 (72 atoms): 4,921 s on 16 vCPUs (AMD EPYC).", "the guest's vibrations by finite differences, in r²SCAN+rVV10, in VASP (73 atoms): 1,130 s on 16 vCPUs (AMD EPYC).", "single points in VASP, with any trials of other spin states, by r²SCAN+rVV10, rev-vdW-DF2, RPBE+D3(0) (1 atoms): 624 s on 8 vCPUs (AMD EPYC).", "single points in VASP, with any trials of other spin states, by r²SCAN+rVV10, HSE06+D3(BJ) (1 atoms): 360 s on 8 vCPUs (AMD EPYC).", "single points in VASP, with any trials of other spin states, by r²SCAN+rVV10 (1 atoms): 328 s on 8 vCPUs (AMD EPYC)."]}